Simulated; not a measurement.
{"material": "amorphous Al₇₀Si₃₀ oxide", "nominal_atomic_percent": {"Al": 26.42, "O": 62.26, "Si": 11.32}, "how_its_cells_were_made": "The learned potential PET-MAD-S 1.6 cooled 6 melts of about 98 atoms (starting temperature 3600 to 4200 K) at 80 to 92 K/ps, with its pressure corrected to DFT's, to 45% of their starting temperature, and then to 300 K in a few ps. VASP, in r²SCAN+rVV10 without spin, then relaxed each glass's atoms and volume at 0 K. Springs kept the hot anions from pairing. So fast a quench leaves more disorder than a real glass has, and the composition may really crystallise or unmix.", "cell": "Number 6 of 6. One cell's values scatter about the glass's.", "atoms_in_the_cell": {"Al": 26, "O": 61, "Si": 11}, "structure": {"method": "A learned potential's quench, last relaxed in r²SCAN+rVV10 by our DFT code.", "cubic_cell_side_angstrom": 10.493, "positions_angstrom": {"Al": [[3.67, 5.8, 0.94], [6.72, 7.08, 0.07], [7.48, 1.16, 5.74], [1.69, 9.9, 8.41], [3.82, 5.28, 7.01], [6.99, 9.26, 7.32], [2.57, 10.01, 3.57], [3.38, 4.63, 4.3], [6.23, 4.11, 6.45], [4.07, 8.45, 7.67], [0.45, 1.04, 5.72], [9.73, 8.09, 9.76], [9.76, 1.8, 1.75], [8.09, 5.62, 8.72], [9.11, 4.93, 6.18], [1.86, 3.07, 0.0], [1.19, 5.27, 2.16], [10.1, 3.22, 9.08], [5.84, 10.23, 9.82], [8.72, 4.62, 1.01], [3.45, 1.6, 4.92], [4.11, 3.16, 2.09], [1.4, 4.06, 7.22], [4.98, 8.63, 1.54], [7.58, 9.98, 1.56], [5.21, 6.85, 5.2]], "O": [[4.26, 0.25, 4.04], [8.21, 7.27, 9.27], [6.86, 0.78, 0.48], [3.16, 2.12, 0.86], [0.74, 0.37, 7.3], [6.2, 9.36, 2.64], [5.72, 2.62, 1.94], [5.3, 8.65, 5.07], [9.42, 8.14, 1.03], [4.98, 4.92, 5.49], [6.89, 6.48, 4.83], [5.05, 4.21, 7.91], [4.14, 1.97, 6.47], [9.94, 5.57, 1.98], [3.59, 2.88, 3.8], [3.56, 10.1, 7.31], [9.18, 0.71, 6.2], [2.34, 5.56, 8.07], [6.57, 3.15, 9.93], [6.71, 8.87, 0.35], [8.78, 7.64, 3.51], [4.38, 10.04, 0.54], [3.06, 6.91, 10.21], [6.15, 0.26, 6.69], [6.44, 5.65, 9.5], [0.17, 2.65, 0.45], [2.35, 8.22, 8.22], [9.36, 4.21, 4.64], [9.39, 1.73, 8.68], [1.94, 4.63, 0.76], [3.54, 6.52, 4.41], [7.6, 5.04, 7.16], [7.1, 2.78, 5.95], [0.76, 2.8, 5.74], [3.71, 8.58, 2.74], [3.89, 4.87, 2.49], [8.25, 2.96, 1.44], [8.1, 10.06, 8.35], [2.64, 4.42, 6.0], [4.49, 6.94, 6.92], [9.4, 6.6, 5.86], [7.85, 8.64, 5.97], [1.39, 4.47, 3.7], [2.21, 0.33, 9.78], [0.43, 6.86, 9.47], [10.16, 4.39, 7.5], [5.1, 1.06, 8.91], [1.44, 3.15, 8.78], [2.14, 0.07, 1.97], [1.79, 8.59, 4.27], [9.02, 4.53, 9.79], [10.4, 9.53, 8.97], [1.91, 0.71, 4.77], [2.0, 6.76, 2.26], [9.05, 0.27, 1.86], [5.17, 6.96, 1.03], [4.33, 4.39, 0.01], [6.94, 0.43, 4.29], [7.76, 6.15, 1.34], [5.64, 8.86, 8.48], [10.46, 2.25, 3.29]], "Si": [[0.23, 3.45, 4.31], [9.02, 7.0, 2.07], [1.97, 6.81, 9.07], [4.72, 0.8, 7.38], [9.56, 0.28, 8.01], [6.8, 2.36, 0.83], [2.97, 0.44, 0.67], [8.23, 7.36, 5.07], [5.71, 9.91, 4.14], [5.52, 4.29, 9.48], [2.69, 7.54, 3.48]]}}, "density": {"method": "The volume that VASP's r²SCAN+rVV10 gave after the learned potential's quench.", "known_error": "It was 4% from the measured density (root mean square) in 45 oxide glasses and dense films.", "g_per_cm3": 2.86}, "thermal_conductivity": {"method": "Calculated by the harmonic theory of Allen and Feldman, in r²SCAN+rVV10 without spin, by our plane-wave PAW DFT code. That relaxed the cell's atoms again at its volume, to 0.003 eV/Å, and found its force constants by perturbation theory, at 500 eV and Γ. They were interpolated to 4×4×4 wavevectors, with the long-ranged forces of the Born charges. A mode's diffusivity sums its couplings to the others by the heat flux, and we gave that sum's delta function a Gaussian's standard deviation of 1.6 meV, which is four spacings of the lower half of the modes. The modes have Bose–Einstein statistics, and the structure is frozen at every temperature. Anharmonicity, the long free paths of sound waves, any electrons' heat and a film's interfaces are left out.", "known_error": "It usually reads low, and it failed its check on films. For about 55 bulk oxide glasses at room temperature, it gave a median 0.8 of the measured value, and 0.65 to 1.1 for eight in ten. About a quarter of those were measured as diffusivities, which we multiplied by our own heat capacities. For 19 oxide and nitride films the median was 0.8 too, but that range was 0.5 to 1.6, and it predicted the changes between one laboratory's films no better than assuming none. In–Zn and In–Ga–Zn oxides read 0.45 to 0.75, and no oxide of Hf or Zr could be checked. Other temperatures are nearly unchecked, and the cold values can be much lower still, as Si₃N₄'s was at 100 K.", "at_300_k_w_per_m_k": 1.21, "along_x_y_and_z_at_300_k_w_per_m_k": [1.19, 1.26, 1.19], "by_temperature_w_per_m_k": {"100 K": 0.516, "150 K": 0.774, "200 K": 0.966, "250 K": 1.11, "300 K": 1.21, "400 K": 1.35, "500 K": 1.43, "600 K": 1.49}}, "dielectric_response": {"method": "Perturbation theory in r²SCAN+rVV10 by our DFT code, on a shifted 2×2×2 mesh, with the ions' part from the harmonic modes at Γ. One soft mode can dominate that part in a cell.", "known_error": "These weren't themselves checked against measurements. In 356 oxide cells both constants were a median 2% above those of a method in VASP, whose static constant erred by about 25% against measured oxides. That one was 1.6 to 1.8 times too high for five of nine films with much La or Zr, and only 0.4 to 0.6 of the four highest measured constants, those of Nb₂O₅, SrTa₂O₆, LaLuO₃ and a bismuth borate.", "electronic_dielectric_constant": 2.6, "static_dielectric_constant": 7.96, "mean_born_charges_e": {"Al": 2.77, "O": -1.75, "Si": 3.14}}, "run_times": ["r²SCAN+rVV10 relaxation, perturbation theory with a field and Allen–Feldman sums in our DFT code (98 atoms): 357 s on 16 vCPUs (AMD EPYC)."]}